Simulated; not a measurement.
{"formula": "BaLaAuTe3", "space_group": "Cmcm", "property": "Seebeck coefficient against doping and temperature", "of": {"carriers": "electrons"}, "method": {"name": "Boltzmann equation at a constant relaxation time, on HSE06's bands with spin–orbit coupling, as our own script fitted them to its levels and r²SCAN's", "program": "The DFT code and BoltzTraP2 26.3.1", "known_error": "In our tests on 16 doped crystals with gaps under 1 eV in r²SCAN, it missed 66 measured coefficients by 20 μV/K in the median, and nine in ten by under 70. Our checks add no k-points between the lines that a note describes, so a value can occasionally be off by several times what they show, above all where many bands cross near an edge, as in a supercell."}, "notes": ["Each mass is that of one parabolic band with as many electrons and the same conductivity or Seebeck coefficient.", "The values without an axis are for grains of all orientations side by side.", "While one sign of carrier conducts, the coefficient depends on how the relaxation time changes with energy, and not on its length. The second set of values has scattering in proportion to the density of states, which in doped crystals missed measurements by more, nearly always falling short, and sometimes had the wrong sign.", "The highest power factor is sought among the dopings of 10¹⁷ to 10²¹ per cm³ that give the coefficient the carriers' own sign, and leave the Fermi level within 0.5 eV of the gap.", "Doping only moves the Fermi level in the static crystal's bands, which is crude at 10²¹ per cm³. Phonon drag and polarons are left out, and whether the crystal can be so doped or so heated isn't calculated.", "The remaining notes are on the crystal's structure and ground state.", "Without spin–orbit coupling, a narrow gap in r²SCAN+rVV10 of a compound of Sb, Te, Hg or Tl can be too wide as well as too narrow.", "With spin–orbit coupling a gap in r²SCAN+rVV10 is usually too narrow, so it needn't be nearer the real one than the gap without."], "values": {"net_doping_per_cm3": [1e+18, 1e+19, 1e+20, 1e+21], "seebeck_coefficient_microvolt_per_K": {"300 K": [-481, -284, -109, -34], "600 K": [-564, -366, -177, -59], "900 K": [-612, -418, -226, -79]}, "seebeck_coefficient_with_scattering_by_density_of_states_microvolt_per_K": {"300 K": [-451, -254, -81, -28], "600 K": [-522, -324, -135, -45], "900 K": [-560, -369, -176, -58]}, "seebeck_coefficient_by_axis_microvolt_per_K": {"a": {"300 K": [-480, -284, -111, -40], "600 K": [-566, -369, -181, -69], "900 K": [-620, -425, -234, -90]}, "b": {"300 K": [-498, -300, -118, -12], "600 K": [-574, -376, -182, -26], "900 K": [-608, -414, -217, -40]}, "c": {"300 K": [-468, -271, -95, -32], "600 K": [-546, -348, -160, -52], "900 K": [-591, -399, -208, -68]}}, "conductivity_over_relaxation_time_1e18_per_ohm_m_s": {"300 K": [0.04, 0.4, 4.1, 33], "600 K": [0.04, 0.4, 4.0, 34], "900 K": [0.039, 0.39, 3.8, 33]}, "conductivity_over_relaxation_time_by_axis_1e18_per_ohm_m_s": {"a": {"300 K": [0.071, 0.71, 7.4, 68], "600 K": [0.072, 0.72, 7.3, 70], "900 K": [0.072, 0.72, 7.2, 70]}, "b": {"300 K": [0.02, 0.21, 2.4, 17], "600 K": [0.023, 0.23, 2.4, 16], "900 K": [0.023, 0.23, 2.3, 15]}, "c": {"300 K": [0.028, 0.28, 2.5, 16], "600 K": [0.025, 0.25, 2.3, 15], "900 K": [0.022, 0.22, 2.1, 15]}}, "undoped_seebeck_coefficient_microvolt_per_K": {"600 K": 150, "900 K": 54}, "undoped_seebeck_coefficient_with_scattering_by_density_of_states_microvolt_per_K": {"600 K": 541, "900 K": 259}, "undoped_seebeck_coefficient_by_axis_microvolt_per_K": {"a": {"600 K": 28, "900 K": -88}, "b": {"600 K": 227, "900 K": 144}, "c": {"600 K": 349, "900 K": 273}}, "undoped_conductivity_over_relaxation_time_1e18_per_ohm_m_s": {"600 K": 4.5e-05, "900 K": 0.0036}, "undoped_conductivity_over_relaxation_time_by_axis_1e18_per_ohm_m_s": {"a": {"600 K": 7.3e-05, "900 K": 0.0057}, "b": {"600 K": 2.8e-05, "900 K": 0.0024}, "c": {"600 K": 3.4e-05, "900 K": 0.0028}}, "undoped_carriers_of_each_sign_per_cm3": {"600 K": 480000000000000.0, "900 K": 4.3e+16}, "fermi_level_above_the_conduction_band_bottom_eV": {"300 K": [-0.08, -0.02, 0.08, 0.37], "600 K": [-0.22, -0.09, 0.05, 0.37], "900 K": [-0.37, -0.19, 0.01, 0.36]}, "conductivity_mass_in_electron_masses": {"300 K": [0.71, 0.71, 0.69, 0.84], "600 K": [0.7, 0.7, 0.7, 0.84], "900 K": [0.72, 0.72, 0.73, 0.84]}, "seebeck_mass_in_electron_masses": {"300 K": [0.91, 0.9, 0.86, 1.1], "600 K": [0.86, 0.86, 0.85, 1.0], "900 K": [0.86, 0.86, 0.86, 0.92]}, "highest_power_factor_over_relaxation_time_1e10_W_per_m_K2_s": {"300 K": 5.0, "600 K": 13, "900 K": 24}, "doping_at_that_power_factor_per_cm3": {"300 K": 7e+19, "600 K": 2e+20, "900 K": 4e+20}, "seebeck_coefficient_at_that_power_factor_microvolt_per_K": {"300 K": -131, "600 K": -141, "900 K": -128}, "gap_of_these_bands_eV": 1.17}, "structure": {"cell": {"a": 4.558, "b": 15.025, "c": 11.762}, "sites": [["Ba", "4c", 0, 0.2461, 0.25], ["La", "4a", 0, 0, 0], ["Au", "4c", 0, 0.5333, 0.25], ["Te", "4c", 0, 0.92, 0.25], ["Te", "8f", 0, 0.3553, 0.5614]], "relaxed_in": "r²SCAN+rVV10", "starting_structure": "a calculated one from the Alexandria database"}, "ground_state": {"method": "r²SCAN+rVV10", "program": "dft", "energy_above_hull_meV_per_atom": 0, "magnetic_order": "none"}, "notes_on_the_results": {"notes": ["The bands are r²SCAN's, corrected by a fit to HSE06's own levels at 48 k-points. Near the edges the fit misses a point that is left out of it by about 10 meV, on average.", "The bands have a gap of 1.17 eV, against a gap of 0.99 eV in r²SCAN with spin–orbit coupling. HSE06 places f bands only roughly, so these results would be unreliable if the narrow f bands of La lay near a band edge, which this calculation doesn't tell.", "Within 0.3 eV of their bottom, the conduction bands have minima at the zone-boundary point k = (0, 1, 0) (one valley). Here k is in the reciprocal axes of the conventional cell. Valleys with a barrier of under 15 meV between them count as one. Where two bands cross, the interpolation can make the crossing look like a valley.", "The sums count the calculated bands' states within 1.2 eV of the band edges, with BoltzTraP2's limit on the Fermi function's argument (fd._FD_XMAX) set to 60. For the second set, our script finds the mean squared velocity at each energy in bins of 0.005 meV, on up to eight randomly shifted k-meshes.", "BoltzTraP2 interpolated the bands from 514 k-points that symmetry leaves distinct, and misses further points near the edges by about 1 meV. The crystal's lattice planes lie up to 11.8 Å apart, so each k-point near a band edge was put on a line of 16 across the zone, at right angles to those planes. As a check, the sums were repeated with lines of half as many, and with a Fourier series that is smoother from one line to the next, each time with other random shifts. That changes the given tables of Seebeck coefficients and conductivities by 2% or less, with a coefficient's size taken as at least 86 μV/K and at most 500.", "The undoped values hang on the gap, and the coefficient above all on the assumption that electrons and holes have the same relaxation time. At 600 and 900 K they hold only for a perfect crystal, since a real one's defects can outnumber so few carriers. At 300 K so few carriers cross the gap that they aren't given."]}, "run_times": {"this_property": ["r²SCAN single point, 2 runs (12 atoms): 12 s (24 k-points) and 24 s (96 k-points) on 4 vCPUs (AMD EPYC).", "r²SCAN single point with band energies (12 atoms, 24 k-points, bands at 49 k-points): 12 s on 16 vCPUs (AMD EPYC).", "r²SCAN single point with band energies, 2 runs (12 atoms, 24 k-points): 14 s (bands at 7 k-points) and 20 s (bands at 15 k-points) on 4 vCPUs (AMD EPYC).", "r²SCAN+SOC single point with band energies, 7 runs (12 atoms, 24 k-points): from 11 s (bands at 4 k-points) to 73 s (bands at 72 k-points) on 16 vCPUs, summing to 3.4 min.", "Gaussian-process model of a hybrid's correction to the bands, 4 runs: 1 to 2 s each on 4 vCPUs (AMD EPYC), summing to 5 s.", "HSE06+SOC single point with band energies, 4 runs (12 atoms, 12 k-points, light settings): from 2.4 min (bands at 9 k-points) to 4.0 min (bands at 12 k-points) on 32 vCPUs (Intel Xeon), summing to 12 min.", "r²SCAN+SOC single point with band energies, 5 runs (12 atoms, 24 k-points): from 50 s (bands at 73 k-points) to 68 s (bands at 72 k-points) on 16 vCPUs (Intel Xeon), summing to 5.0 min.", "BoltzTraP2, band interpolation and Boltzmann transport, 3 runs (12 atoms, 9 bands): from 11 s (514 irreducible k-points) to 16 s (283 irreducible k-points) on 4 vCPUs (AMD EPYC), summing to 40 s.", "BoltzTraP2, band interpolation and search for valleys (12 atoms, 9 bands, 159 irreducible k-points): 5 s on 4 vCPUs (AMD EPYC).", "Together these used 9.1 vCPU-hours."]}}